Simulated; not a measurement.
{"formula": "RbLaP2S6", "space_group": "P2_1/c", "property": "Bader charges", "method": {"name": "r²SCAN+rVV10, with Bader's analysis of the density", "program": "our DFT code", "known_error": "In our tests on over 100 crystals, our DFT code's and VASP's mean charges of an element differed by 0.01 e in the median, and by about 0.3 e at most, in perchlorates, where our DFT code's match a calculation with all the electrons."}, "notes": ["Sites are numbered by element in the order of the structure's list, and are given only where an element's atoms differ by 0.05 e or more.", "A Bader charge is not an oxidation state: in a salt it's usually smaller, and in an alloy it also counts how the atoms share the space.", "Our own script averages the atoms' charges, and gives any maximum of the density on a bond between two like atoms of a non-metal or metalloid to those atoms.", "The remaining notes are on the crystal's structure and ground state.", "The gap in r²SCAN+rVV10 is typically 20 to 30% too narrow, by our tests."], "values": {"mean_charges_e": {"Rb": 0.84, "La": 1.98, "P": 1.39, "S": -0.93}, "charges_of_unlike_sites_e": {"P1": 1.47, "P2": 1.31, "S1": -0.98, "S2": -0.93, "S3": -0.96, "S4": -0.95, "S5": -0.89, "S6": -0.89}, "mean_basin_volumes_Å3": {"Rb": 27.4, "La": 20.9, "P": 10.6, "S": 29.9}}, "structure": {"cell": {"a": 12.247, "b": 7.509, "c": 11.477, "beta": 108.94}, "sites": [["Rb", "4e", 0.1211, 0.0786, 0.3701], ["La", "4e", 0.3554, 0.6043, 0.5997], ["P", "4e", 0.217, 0.6228, 0.2746], ["P", "4e", 0.3299, 0.1002, 0.7563], ["S", "4e", 0.1236, 0.5294, 0.3753], ["S", "4e", 0.1367, 0.7136, 0.1028], ["S", "4e", 0.227, 0.2159, 0.1463], ["S", "4e", 0.3328, 0.6918, 0.8675], ["S", "4e", 0.4102, 0.187, 0.931], ["S", "4e", 0.4447, 0.517, 0.1846]], "relaxed_in": "r²SCAN+rVV10", "starting_structure": "a calculated one from the Open Quantum Materials Database"}, "ground_state": {"method": "r²SCAN+rVV10", "program": "our DFT code", "energy_above_hull_meV_per_atom": 0, "magnetic_order": "none"}, "run_times": {"this_property": ["Our DFT code, r²SCAN+rVV10 single point with Bader charges (40 atoms, 50 k-points): 53 s on 16 vCPUs (Intel Xeon)."]}}